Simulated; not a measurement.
{"formula": "Fr2LiBiI6", "space_group": "Fm-3m", "property": "refractive index and optical absorption", "method": {"name": "r²SCAN with spin–orbit coupling, by independent particles, with the shift that would give HSE06's gap without the coupling, and without excitons, local fields or phonons", "program": "dft", "known_error": "In our tests it missed 15 measured gaps of compounds of Tl, Pb or Bi by 0.4 eV on average, mostly too low, and eight refractive indices were 4% too high."}, "notes": ["Each transition is smeared by 0.1 eV, which limits how well an onset is placed.", "The remaining notes are on the crystal's structure and ground state.", "Nearly all the compounds of Fr from which the hull is built are copies of like elements' compounds, so a missing competing phase is likelier than usual.", "Without spin–orbit coupling, the gap in r²SCAN+rVV10 of a compound of Pb, Bi or Po can be far wider than the real one, as it is in PbTe and Bi₂Te₃.", "With spin–orbit coupling a gap in r²SCAN+rVV10 is usually too narrow, so it needn't be nearer the real one than the gap without."], "caution": "Some of these results are doubtful; see the notes after them.", "values": {"refractive_index_at_long_wavelengths": 2.27, "electronic_permittivity": 5.15, "refractive_index_at_589_nm": 2.68, "abbe_number": null, "onset_of_direct_absorption_at_1_per_μm_eV": 2.12, "onset_above_band_gap_eV": 0.12, "onset_of_direct_absorption_at_10_per_μm_eV": 2.47, "direct_absorption_at_589_nm_per_μm": 0.9, "efficiency_of_an_ideal_solar_cell_0.5_μm_thick_by_direct_absorption_percent": 19.4}, "structure": {"cell": {"a": 11.988}, "sites": [["Fr", "8c", 0.25, 0.25, 0.25], ["Li", "4a", 0, 0, 0], ["Bi", "4b", 0.5, 0.5, 0.5], ["I", "24e", 0.2454, 0, 0]], "relaxed_in": "r²SCAN+rVV10", "starting_structure": "a guess, made by putting other elements into another crystal's structure, with its cell estimated from like compounds, by learned potentials and a fit to DFT's volumes"}, "ground_state": {"method": "r²SCAN+rVV10", "program": "dft", "energy_above_hull_meV_per_atom": 18, "magnetic_order": "none"}, "notes_on_the_results": {"notes": ["Every transition is moved up by 0.41 eV, which without the coupling would make the least direct gap 3.11 eV, as in HSE06. The coupling narrows r²SCAN's least direct gap by 1.11 eV, to 1.59 eV, which the shift makes 2.00 eV. It narrows r²SCAN's band gap by 0.79 eV, and the same change turns the 2.79 eV in HSE06 into 2.00 eV.", "Up to 9 eV, the mean ε₂, smoothed by 0.1 eV, has peaks of 6.4 at 2.7 eV, 3.6 at 3.6 eV, 4.9 at 4.1 eV and 6.0 at 7.2 eV.", "Light of 589 nm lies above the direct gap, so the index there is the real part of a complex one, which we haven't tested and which can change fast with the wavelength. The index rises by 0.7664 from 656 to 486 nm, for an Abbe number of 2.2, which doesn't count, since the crystal absorbs at or near those wavelengths.", "Sunlight (AM1.5G) offers 14.6 mA/cm² above the band gap of 2.00 eV, of which a film 500 nm thick on a mirror, with no reflection at its front, absorbs 12.4. With only the radiative loss of a perfect absorber with that gap, a film's efficiency would be 19.4%.", "Without the coupling, by the same functional and shift, absorption would reach 1 per μm at 3.11 eV, which is 0.32 eV above its band gap of 2.79 eV; the index at 589 nm would be 2.37; the Abbe number would be 7.7; a film's efficiency would be 3.0%."]}, "run_times": {"this_property": ["r²SCAN single point, 2 runs (10 atoms): 13 s (3×3×3 k-mesh) and 20 s (5×5×5 k-mesh) on 4 vCPUs (Intel Xeon).", "r²SCAN single point with band energies, 4 runs (10 atoms, 3×3×3 k-mesh): from 22 s (bands at 7 k-points) to 49 s (bands at 22 k-points) on 4 vCPUs (Intel Xeon), summing to 2.2 min.", "HSE06 single point with band energies (10 atoms, 3×3×3 k-mesh, bands at 4 k-points): 38 s on 32 vCPUs (Intel Xeon).", "r²SCAN+SOC single point with band energies (10 atoms, 3×3×3 k-mesh, with a search for the band edges over many further k-points): 1.7 min on 16 vCPUs (Intel Xeon).", "r²SCAN+SOC single point with independent-particle optics (10 atoms, 4×4×4 k-mesh, 20×20×20 k-mesh for the optics, 144 empty bands): 62 min on 32 vCPUs (Intel Xeon).", "r²SCAN single point with independent-particle optics (10 atoms, 4×4×4 k-mesh, 20×20×20 k-mesh for the optics, 72 empty bands): 2.2 min on 16 vCPUs (AMD EPYC).", "r²SCAN single point with independent-particle optics (10 atoms, 4×4×4 k-mesh, 72 empty bands, k·p interpolation between the k-points): 8.3 min on 4 vCPUs (Intel Xeon).", "Together these used 35 vCPU-hours."]}}